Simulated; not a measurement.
{"subject": "Diffusion of one Al adatom at a close-packed step of V(110)", "series": ["Adatoms at a close-packed step of V(110), in which the adatom changes", "Al adatoms at a close-packed step of metals' bcc (110) faces, in which the substrate's metal changes"], "substrate": "The cell has V₈₀ and one adatom, in 10.25 × 11.07 Å at 90°, and is 24.1 Å high. It was cut from the bcc crystal (a = 2.959 Å in PBEsol), with close-packed rows along x, and its lowest 40 atoms are held. The slab is the vicinal (5 4 1) face, whose straight steps have no kinks and lie only four or five rows apart. In PBEsol the slab's moments of over 0.3 μB are all parallel. The clean slab was relaxed in each semilocal method, also from one random shake, which found nothing lower by over 0.02 eV. No other reconstruction was tried, whatever the real face does.", "method": {"PBEsol": "Plane-wave PAW in the DFT code, with a cutoff of 420 eV (the middle of a smooth one), 3 × 3 k-points centred on Γ, Gaussian smearing of 0.15 eV extrapolated to zero, and a dipole correction. Spin is collinear, with a free moment. Each site and saddle is converged to 0.03 eV/Å on DFT's own forces, and each saddle's DFT curvature along its path is negative or nearly zero, unless a doubt says otherwise. Forces had an SCF tolerance of 1e-6 eV an atom, which is looser than the default. Each energy had the default, and the program's search for lower electronic states. In a magnetic slab that search keeps the order of the slab's moments.", "r²SCAN+rVV10": "Converged in the same way at its own lattice constant (+0.6%), with a cutoff of 450 eV. PBEsol's points didn't give its barriers, so it had a search of its own, from those paths.", "RPBE": "Converged in the same way at its own lattice constant (+2.1%), with a cutoff of 420 eV. Its points began at PBEsol's, and it had no search of its own for other sites or paths.", "search": "The learned potential PET-OMat-S v1.0.0 and then PET-MAD-S v1.6.0, corrected to this case's 38 PBEsol points, proposed the structures. From 22 unlike places it found 4 sites and traced 3 paths between sites, and 2 exchanges with one surface atom, of which DFT followed the lowest if it came within about 0.6 eV of the hops. Every energy here is DFT's, but which sites a saddle joins, and the stability of each point in other directions, rest on that corrected potential.", "left_out": "The energies have no zero-point or thermal part, and no spin–orbit coupling. The cell is neutral, and the surface has no defects but those named."}, "known_errors": ["Against 5 measured barriers along steps, r²SCAN+rVV10's median error is 35% (0.27 eV), and against 10 measured Ehrlich–Schwoebel barriers it is 0.15 eV (120% of their mean size), with 0.68 eV the worst. PBEsol's are 39% and 136%, and RPBE's 30% and 98%. Always guessing the median measured value would err by 18% and 0.05 eV (44%), so both miss our marks. It was noticed afterwards that one measured descent probably counts from a trap at the step's brink. Counted so, r²SCAN+rVV10's median error falls to 0.10 eV (85%), which still misses. Real steps have kinks, at which descent can be easier. On flat faces, mostly of metals, r²SCAN+rVV10's barriers have a median error of 26% against 87 measurements, which misses our mark of 20%.", "Against 26 measured adsorption energies of metal atoms, nearly all on metals, r²SCAN+rVV10's median error is 26% (0.53 eV; always guessing the measured median gives 15%), and it binds too strongly in 21. That misses our mark of 10%.", "A harder search from other starts, begun on another potential, was made for 7 random cases of this sort (1 slower one had not ended, and may do worse). It changed none of 27 barriers by over 0.03 eV, and 1 more had a value in only one of the searches. Rearranged structures are only met by chance, and it met one over 0.1 eV below the usual search's lowest in none of those cases.", "In 4 random cases at steps, one more layer with a finer k-mesh and more vacuum changed barriers by a mean of 0.02 eV (4% of their mean size) and at most 0.05 eV, and adsorption energies by a mean of 0.01 eV (1% or less of their mean size) and at most 0.01 eV. It changed one case's Ehrlich–Schwoebel barriers by more, from +0.09 to -0.06 eV by a hop, and from -0.07 to -0.16 by exchange. Wider terraces weren't tried. "], "meanings": "An adsorption energy is from the clean slab and the free atom, and is negative where the atom binds. The terrace's hop runs along the step, between the first and second rows behind the edge's own. A barrier for descending counts from the lowest site at the brink, or from the terrace's if the brink has none. An Ehrlich–Schwoebel barrier is the descent's saddle less that of the terrace's hop. In an exchange the adatom takes the place of an atom of the edge, and pushes it out to the step's foot. Exchange on the terrace and along the foot isn't covered, though on some (100) faces it is the terrace's easier move.", "doubts": ["Some of these results are doubtful; see the notes after them."], "energies_eV": {"barrier for hopping on the terrace": {"PBEsol": 0.097, "RPBE": 0.118}, "barrier for hopping along the step's foot": {"PBEsol": 0.249, "r²SCAN+rVV10": 0.257, "RPBE": 0.227}, "barrier for descending by a hop": {"PBEsol": 1.022, "r²SCAN+rVV10": 1.116, "RPBE": 0.989}, "Ehrlich–Schwoebel barrier, by a hop": {"PBEsol": 0.887, "r²SCAN+rVV10": 1.07, "RPBE": 0.867}, "barrier for descending by exchange": {"PBEsol": 0.178, "r²SCAN+rVV10": 0.236, "RPBE": 0.155}, "Ehrlich–Schwoebel barrier, by exchange": {"PBEsol": 0.044, "r²SCAN+rVV10": 0.191, "RPBE": 0.033}, "energy at the step's foot, from the terrace": {"PBEsol": -0.954, "RPBE": -0.784}, "adsorption energy at the step's foot": {"PBEsol": -4.717, "r²SCAN+rVV10": -4.413, "RPBE": -3.961}}, "agreement_between_methods": ["The barrier for hopping along the step's foot spans 0.030 eV among these 3 methods, or 12% of their mean size.", "The adsorption energy at the step's foot spans 0.756 eV among these 3 methods, or 17% of their mean size.", "Of descent by a hop and descent by exchange, descent by exchange is lower in PBEsol, r²SCAN+rVV10 and RPBE.", "They agree on the sign of each energy that more than one of them gives."], "rates_per_second": {"about": "At 25, 100, 250 and 400 °C, for crossing one copy of that saddle from the site that its barrier counts from, by transition-state theory with no tunnelling or recrossing. Every method takes PBEsol's prefactors, which treat the adatom alone, on a held slab, as a quantum harmonic oscillator. The prefactors haven't been checked against measurements, and an error of 0.1 eV in a barrier changes a rate 49-fold at 25 °C and 5.6-fold at 400 °C.", "hopping on the terrace": {"prefactor": "2.6e12, 2.6e12, 2.5e12, 2.5e12 (from vibrations of 2.6, 4.6 and 7.8 THz at the site, and 4.4 and 8.0 THz across the saddle)", "note": "The barrier is under 3 kT from 250 °C in PBEsol and RPBE. The motion is then no longer by separate hops, and the rate is only a scale.", "PBEsol": "5.9e10, 1.3e11, 3.0e11, 4.8e11", "r²SCAN+rVV10": "8.8e8, 4.3e9, 2.7e10, 7.4e10", "RPBE": "2.6e10, 6.5e10, 1.9e11, 3.3e11", "fastest_over_slowest": "67, 29, 11, 6.4"}, "hopping along the step's foot": {"prefactor": "4.0e12, 4.0e12, 4.0e12, 3.9e12 (from vibrations of 3.9, 6.9 and 7.7 THz at the site, and 6.6 and 8.0 THz across the saddle)", "PBEsol": "2.5e8, 1.7e9, 1.6e10, 5.4e10", "r²SCAN+rVV10": "1.8e8, 1.3e9, 1.3e10, 4.7e10", "RPBE": "5.8e8, 3.4e9, 2.6e10, 7.9e10", "fastest_over_slowest": "3.2, 2.5, 1.9, 1.7"}, "descending by a hop": {"prefactor": "6.8e12, 6.7e12, 6.6e12, 6.6e12 (from vibrations of 3.6, 4.8 and 8.0 THz at the site, and 3.1 and 6.8 THz across the saddle)", "PBEsol": "3.6e-5, 1.1e-1, 9.5e2, 1.5e5", "r²SCAN+rVV10": "9.3e-7, 5.7e-3, 1.2e2, 2.9e4", "RPBE": "1.3e-4, 3.0e-1, 2.0e3, 2.6e5", "fastest_over_slowest": "1.4e2, 52, 17, 8.9"}, "descending by exchange": {"prefactor": "2.6e12, 2.6e12, 2.5e12, 2.5e12 (assumed to be that for hopping on the terrace, so these rates may be tenfold off or more)", "note": "The barrier is under 3 kT from 400 °C in RPBE. The motion is then no longer by separate hops, and the rate is only a scale.", "PBEsol": "2.5e9, 1.0e10, 4.9e10, 1.2e11", "r²SCAN+rVV10": "2.6e8, 1.7e9, 1.4e10, 4.4e10", "RPBE": "6.1e9, 2.1e10, 8.2e10, 1.8e11", "fastest_over_slowest": "23, 12, 6, 4"}}, "sites_and_saddles_in_PBEsol": {"terrace site": {"nearest_neighbours_A": "1 V at 2.50, 1 V at 2.55, 1 V at 2.74, 1 V at 2.92", "distance_beyond_the_edge's_row_A": -3.71, "height_over_the_edge's_row_A": 2.09, "most_displaced_atom_of_the_slab": "V, by 0.09 Å", "adatom's_Bader_charge_e": 0.0, "adatom's_Hirshfeld_moment_muB_along_the_top_layer's": 0.01, "change_in_the_work_function_eV": -0.19, "atoms_around_the_adatom_A": "Al 0.00 0.00 0.00; V 0.98 0.70 -2.19; V -0.80 -1.75 -1.68; V -1.62 0.69 -2.09; V 1.72 -1.71 -1.63; V 0.13 3.03 -2.44; V 0.07 -0.86 -3.84; V -3.34 -1.72 -1.64; V 3.51 0.65 -2.07"}, "saddle on the terrace": {"energy_over_the_terrace_site_eV": 0.097, "nearest_neighbours_A": "1 V at 2.47, 1 V at 2.52", "distance_beyond_the_edge's_row_A": -3.62, "height_over_the_edge's_row_A": 2.09, "most_displaced_atom_of_the_slab": "V, by 0.25 Å", "adatom's_Bader_charge_e": 0.0, "adatom's_Hirshfeld_moment_muB_along_the_top_layer's": 0.0, "change_in_the_work_function_eV": -0.18, "adatom's_rough_share_of_the_motion_along_the_path": 0.96, "atoms_around_the_adatom_A": "Al 0.00 0.00 0.00; V -0.43 0.87 -2.27; V 0.54 -1.74 -1.74; V -2.02 -1.52 -1.61; V 2.12 0.70 -2.02; V -2.94 0.79 -2.10; V 3.05 -1.65 -1.65; V -1.24 -0.76 -3.86; V 1.35 -0.77 -3.84; V -1.22 -3.77 -1.35"}, "site at the brink": {"energy_over_the_terrace_site_eV": -0.038, "nearest_neighbours_A": "1 V at 2.52, 1 V at 2.56, 1 V at 2.66, 1 V at 2.87", "distance_beyond_the_edge's_row_A": -1.16, "height_over_the_edge's_row_A": 2.04, "most_displaced_atom_of_the_slab": "V, by 0.30 Å", "adatom's_Bader_charge_e": 0.02, "adatom's_Hirshfeld_moment_muB_along_the_top_layer's": 0.0, "change_in_the_work_function_eV": -0.05, "atoms_around_the_adatom_A": "Al 0.00 0.00 0.00; V -0.43 -1.71 -1.79; V 1.15 0.84 -2.13; V -1.41 0.84 -2.09; V 1.92 -1.39 -1.62; V -3.02 -1.25 -1.72; V 0.32 -0.75 -3.87; V 0.29 3.19 -2.52"}, "saddle of the descent by a hop": {"energy_over_the_terrace_site_eV": 0.984, "nearest_neighbours_A": "1 V at 2.55, 1 V at 2.57", "distance_beyond_the_edge's_row_A": 1.06, "height_over_the_edge's_row_A": 1.87, "most_displaced_atom_of_the_slab": "V, by 0.09 Å", "adatom's_Bader_charge_e": 0.14, "adatom's_Hirshfeld_moment_muB_along_the_top_layer's": -0.01, "change_in_the_work_function_eV": -0.07, "adatom's_rough_share_of_the_motion_along_the_path": 0.94, "atoms_around_the_adatom_A": "Al 0.00 0.00 0.00; V -1.28 0.67 -2.11; V 1.34 0.71 -2.07; V 0.41 -0.94 -3.58; V 0.38 2.98 -2.32; V -2.16 -0.94 -3.68; V 3.86 0.69 -1.98; V -0.44 1.47 -4.13; V -2.18 3.03 -2.36"}, "saddle of the descent by exchange": {"energy_over_the_terrace_site_eV": 0.141, "nearest_neighbours_A": "1 V at 2.52, 1 V at 2.55, 1 V at 2.60, 1 V at 2.72, 1 V at 2.89", "distance_beyond_the_edge's_row_A": -0.73, "height_over_the_edge's_row_A": 1.32, "most_displaced_atom_of_the_slab": "V, by 1.29 Å, with its neighbours 1 V at 2.01 Å", "adatom's_Bader_charge_e": -0.1, "adatom's_Hirshfeld_moment_muB_along_the_top_layer's": 0.0, "change_in_the_work_function_eV": 0.0, "adatom's_rough_share_of_the_motion_along_the_path": 0.3, "atoms_around_the_adatom_A": "Al 0.00 0.00 0.00; V -0.18 -2.25 -1.13; V -1.18 1.67 -1.52; V 1.59 1.46 -1.46; V 2.32 -0.90 -1.08; V -2.54 -0.74 -1.16; V 0.68 -0.20 -3.05; V -1.86 -0.13 -3.22; V -1.04 -2.62 -2.90; V 1.62 -2.58 -2.76; V -3.65 1.45 -1.46"}, "site at the step's foot": {"energy_over_the_terrace_site_eV": -0.954, "nearest_neighbours_A": "1 V at 2.58, 1 V at 2.60, 1 V at 2.61, 1 V at 2.79, 1 V at 2.86, 1 V at 2.97", "distance_beyond_the_edge's_row_A": 2.46, "height_over_the_edge's_row_A": 0.18, "most_displaced_atom_of_the_slab": "V, by 0.20 Å", "adatom's_Bader_charge_e": -0.05, "adatom's_Hirshfeld_moment_muB_along_the_top_layer's": 0.0, "change_in_the_work_function_eV": 0.02, "atoms_around_the_adatom_A": "Al 0.00 0.00 0.00; V 0.98 0.79 -2.26; V -0.70 -1.71 -1.83; V -0.68 2.46 -0.56; V -1.60 0.74 -2.16; V 1.64 2.27 -0.55; V 1.83 -1.58 -1.73; V -3.26 2.20 -0.69; V -3.24 -1.59 -1.75; V 0.13 -0.77 -4.00; V 0.10 3.18 -2.73; V 3.47 0.79 -2.21"}, "saddle along the step's foot": {"energy_over_the_terrace_site_eV": -0.705, "nearest_neighbours_A": "1 V at 2.53, 1 V at 2.60, 1 V at 2.61, 1 V at 2.98", "distance_beyond_the_edge's_row_A": 2.47, "height_over_the_edge's_row_A": 0.21, "most_displaced_atom_of_the_slab": "V, by 0.28 Å", "adatom's_Bader_charge_e": -0.01, "adatom's_Hirshfeld_moment_muB_along_the_top_layer's": 0.0, "change_in_the_work_function_eV": 0.04, "adatom's_rough_share_of_the_motion_along_the_path": 0.89, "atoms_around_the_adatom_A": "Al 0.00 0.00 0.00; V -0.40 0.80 -2.36; V 0.38 2.50 -0.60; V 0.60 -1.70 -1.89; V -1.90 2.21 -0.63; V -1.93 -1.56 -1.76; V 2.13 0.78 -2.14; V -2.93 0.77 -2.26; V 2.91 2.42 -0.61; V 3.10 -1.62 -1.77"}}, "clean_surface": {"work_function_eV": {"PBEsol": 4.48, "r²SCAN+rVV10": 4.45, "RPBE": 4.24}, "largest_Hirshfeld_moment_of_an_atom_muB": {"PBEsol": 0.64, "r²SCAN+rVV10": 2.31, "RPBE": 1.67}}, "free_atom": {"moment_muB": {"PBEsol": 1.0, "r²SCAN+rVV10": 1.0, "RPBE": 1.0}}, "notes_on_the_results": {"doubts": ["For the terrace site, the program warned in r²SCAN+rVV10 that a lower magnetic order may exist.", "For the clean slab, the program warned in RPBE of saddle point.", "For the saddle on the terrace, the program warned in RPBE that it couldn't confirm the electronic state as the lowest."]}, "run_times": ["r²SCAN+rVV10 relaxation of a bulk metal in the DFT code (1 atoms): 10 s on 8 vCPUs (AMD EPYC).", "r²SCAN+rVV10 relaxation of a clean slab (80 atoms): 12,886 s on 16 vCPUs (AMD EPYC).", "PBEsol relaxation of a bulk metal in the DFT code (1 atoms): 11 s on 8 vCPUs (AMD EPYC).", "PBEsol relaxation of a clean slab, 2 runs (80 atoms): 578 to 2,533 s each on 16 vCPUs (Intel Xeon).", "search for sites and paths on the learned potential PET-OMat-S v1.0.0 (81 atoms): 229 s on 8 vCPUs (AMD EPYC).", "PBEsol single points that steer the search in the DFT code, 7 runs (81 atoms): 19 to 23 s each on one H100.", "search for sites and paths on the learned potential PET-MAD-S v1.6.0, corrected to the DFT points so far, 9 runs (81 atoms): 198 to 1,655 s each on 8 vCPUs (AMD EPYC, Intel Xeon).", "PBEsol points that settle a minimum, and its search for lower states, in the DFT code, 3 runs (81 atoms): 47 to 67 s each on one H100.", "PBEsol points that settle a saddle, and its search for lower states, in the DFT code, 4 runs (81 atoms): 52 to 100 s each on one H100.", "PBEsol single point of a clean slab, with the search for lower states, in the DFT code (80 atoms): 1,131 s on 16 vCPUs (Intel Xeon 6975P-C).", "PBEsol states of a free atom in the DFT code (1 atoms): 65 s on 8 vCPUs (AMD EPYC).", "PBEsol single points for the adatom's vibrations in the DFT code, 6 runs (81 atoms): 30 to 41 s each on one H100.", "r²SCAN+rVV10 single point of a clean slab, with the search for lower states, in the DFT code (80 atoms): 1,281 s on 16 vCPUs (AMD EPYC 9755).", "r²SCAN+rVV10 states of a free atom in the DFT code (1 atoms): 222 s on 8 vCPUs (AMD EPYC).", "r²SCAN+rVV10 points that settle a minimum, and its search for lower states, in the DFT code, 6 runs (81 atoms): 66 to 211 s each on one H100.", "r²SCAN+rVV10 points that settle a saddle, and its search for lower states, in the DFT code, 10 runs (81 atoms): 39 to 134 s each on one H100.", "r²SCAN+rVV10 single points that steer the search in the DFT code, 11 runs (81 atoms): 17 to 51 s each on one H100.", "search for sites and paths on the learned potential PET-MAD-S v1.6.0, corrected to the DFT points so far (81 atoms): 553 s on 16 vCPUs (Intel Xeon).", "RPBE relaxation of a bulk metal in the DFT code (1 atoms): 10 s on 8 vCPUs (AMD EPYC).", "RPBE relaxation of a clean slab, 2 runs (80 atoms): 607 to 1,824 s each on 16 vCPUs (AMD EPYC 9755, Intel Xeon 6975P-C).", "RPBE single point of a clean slab, with the search for lower states, in the DFT code (80 atoms): 1,165 s on 16 vCPUs (Intel Xeon 6975P-C).", "RPBE states of a free atom in the DFT code (1 atoms): 41 s on 8 vCPUs (AMD EPYC).", "RPBE points that settle a minimum, and its search for lower states, in the DFT code, 3 runs (81 atoms): 80 to 121 s each on one H100.", "RPBE points that settle a saddle, and its search for lower states, in the DFT code, 4 runs (81 atoms): 91 to 131 s each on one H100."]}